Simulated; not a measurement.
{"formula": "Cu2HgSiTe2Se2", "space_group": "C2", "property": "Seebeck coefficient against doping and temperature", "of": {"carriers": "holes"}, "method": {"name": "Boltzmann equation at a constant relaxation time, on HSE06's bands with spin–orbit coupling, as our own script fitted them to its levels and r²SCAN's", "program": "The DFT code and BoltzTraP2 26.3.1", "known_error": "In our tests on 16 doped crystals with gaps under 1 eV in r²SCAN, it missed 66 measured coefficients by 20 μV/K in the median, and nine in ten by under 70."}, "notes": ["BoltzTraP2 interpolated the bands from 386 k-points that symmetry leaves distinct, and misses further points near the edges by about 1 meV.", "Each mass is that of one parabolic band with as many holes and the same conductivity or Seebeck coefficient. Those are of the holes alone, and count the undoped crystal's own among them.", "The values without an axis are for grains of all orientations side by side. In so low a symmetry the axes are the conductivity's principal ones, which are found anew at each doping and temperature.", "While one sign of carrier conducts, the coefficient depends on how the relaxation time changes with energy, and not on its length. The second set of values has scattering in proportion to the density of states, which in doped crystals missed measurements by more, nearly always falling short, and sometimes had the wrong sign.", "Doping only moves the Fermi level in the static crystal's bands, which is crude at 10²¹ per cm³. Phonon drag and polarons are left out, and whether the crystal can be so doped or so heated isn't calculated.", "The remaining notes are on the crystal's structure and ground state.", "r²SCAN+rVV10 puts Cu's and Ag's filled d levels too high, so such a compound's gap is typically 0.6 to 1.1 eV too narrow, and can close."], "caution": "Some of these results are doubtful; see the notes after them.", "structure": {"cell": {"a": 12.661, "b": 5.932, "c": 5.909, "beta": 116.7}, "sites": [["Cu", "4c", 0.2499, 0, 0.2774], ["Hg", "2a", 0, 0.507, 0], ["Si", "2b", 0, 0.0332, 0.5], ["Te", "4c", 0.1391, 0.7859, 0.8607], ["Se", "4c", 0.1297, 0.2366, 0.4011]], "relaxed_in": "r²SCAN+rVV10", "starting_structure": "a calculated one from the Open Quantum Materials Database"}, "values": {"net_doping_per_cm3": [1e+18, 1e+19, 1e+20, 1e+21], "seebeck_coefficient_microvolt_per_K": {"300 K": [360, 181, 79, 44], "600 K": [496, 305, 160, 86], "900 K": [486, 401, 232, 119]}, "seebeck_coefficient_with_scattering_by_density_of_states_microvolt_per_K": {"300 K": [282, 106, 10, -2], "600 K": [390, 200, 53, 9], "900 K": [112, 267, 104, 21]}, "seebeck_coefficient_by_axis_microvolt_per_K": {"best conducting": {"300 K": [353, 170, 61, 38], "600 K": [472, 281, 136, 74], "900 K": [502, 371, 204, 102]}, "second": {"300 K": [372, 198, 93, 45], "600 K": [521, 330, 176, 88], "900 K": [484, 421, 246, 121]}, "third": {"300 K": [390, 216, 116, 54], "600 K": [558, 367, 207, 104], "900 K": [440, 460, 281, 142]}}, "conductivity_over_relaxation_time_1e18_per_ohm_m_s": {"300 K": [0.097, 0.88, 5.6, 39], "600 K": [0.068, 0.65, 5.2, 38], "900 K": [0.059, 0.52, 4.7, 36]}, "conductivity_over_relaxation_time_by_axis_1e18_per_ohm_m_s": {"best conducting": {"300 K": [0.2, 1.8, 9.2, 48], "600 K": [0.12, 1.2, 8.1, 46], "900 K": [0.091, 0.82, 6.8, 42]}, "second": {"300 K": [0.071, 0.65, 5.4, 43], "600 K": [0.058, 0.57, 5.1, 42], "900 K": [0.058, 0.5, 4.8, 39]}, "third": {"300 K": [0.022, 0.22, 2.3, 27], "600 K": [0.023, 0.23, 2.4, 26], "900 K": [0.029, 0.24, 2.5, 26]}}, "undoped_seebeck_coefficient_microvolt_per_K": {"600 K": -341, "900 K": -262}, "undoped_seebeck_coefficient_with_scattering_by_density_of_states_microvolt_per_K": {"600 K": -604, "900 K": -408}, "undoped_seebeck_coefficient_by_axis_microvolt_per_K": {"best conducting": {"600 K": -136, "900 K": -196}, "second": {"600 K": -426, "900 K": -311}, "third": {"600 K": -541, "900 K": -289}}, "undoped_conductivity_over_relaxation_time_1e18_per_ohm_m_s": {"600 K": 0.0015, "900 K": 0.036}, "undoped_conductivity_over_relaxation_time_by_axis_1e18_per_ohm_m_s": {"best conducting": {"600 K": 0.0017, "900 K": 0.042}, "second": {"600 K": 0.0015, "900 K": 0.04}, "third": {"600 K": 0.0011, "900 K": 0.028}}, "undoped_carriers_of_each_sign_per_cm3": {"600 K": 5700000000000000.0, "900 K": 1.8e+17}, "fermi_level_below_the_valence_band_top_eV": {"300 K": [-0.04, 0.03, 0.15, 0.39], "600 K": [-0.16, -0.04, 0.12, 0.37], "900 K": [-0.31, -0.13, 0.06, 0.34]}, "conductivity_mass_in_electron_masses": {"300 K": [0.29, 0.32, 0.5, 0.72], "600 K": [0.42, 0.43, 0.54, 0.74], "900 K": [0.53, 0.54, 0.6, 0.79]}, "seebeck_mass_in_electron_masses": {"300 K": [0.35, 0.38, 0.59, 1.5], "600 K": [0.51, 0.53, 0.72, 1.5], "900 K": [0.74, 0.76, 0.9, 1.5]}, "highest_power_factor_over_relaxation_time_1e10_W_per_m_K2_s": {"300 K": 7.7, "600 K": 28, "900 K": 50}, "doping_at_that_power_factor_per_cm3": {"300 K": 1e+21, "600 K": 1e+21, "900 K": 1e+21}, "seebeck_coefficient_at_that_power_factor_microvolt_per_K": {"300 K": 44, "600 K": 86, "900 K": 119}, "with_a_coefficient_of_at_least_100_microvolt_per_K": {"highest_power_factor_over_relaxation_time_1e10_W_per_m_K2_s": {"300 K": 3.1, "600 K": 24}, "doping_at_that_power_factor_per_cm3": {"300 K": 4e+19, "600 K": 6e+20}, "seebeck_coefficient_at_that_power_factor_microvolt_per_K": {"300 K": 100, "600 K": 101}}, "gap_of_these_bands_eV": 0.76}, "ground_state": {"method": "r²SCAN+rVV10", "program": "dft", "energy_above_hull_meV_per_atom": 31, "magnetic_order": "none"}, "notes_on_the_results": {"notes": ["The bands are r²SCAN's, corrected by a fit to HSE06's own levels at 38 k-points. Near the edges the fit misses a point that is left out of it by about 6 meV, on average.", "The bands have a gap of 0.76 eV, against a gap of 0.19 eV in r²SCAN with spin–orbit coupling. HSE06 was made self-consistent on a thin k-mesh, which can widen a narrow gap by about 0.05 eV.", "Within 0.3 eV of their top, the valence bands have maxima at Γ (one valley) and at Γ (one valley, 0.17 eV lower).", "The undoped crystal's own electrons and holes change the coefficient by 10 μV/K or more up to 10¹⁸ per cm³ at 900 K, and the second set's often at heavier doping and lower temperature too. Those values hang on the gap, and on giving electrons and holes the same relaxation time.", "The undoped values hang on the gap, and the coefficient above all on the assumption that electrons and holes have the same relaxation time. At 600 K they hold only for a perfect crystal, since a real one's defects can outnumber so few carriers. At 300 K the gap is too wide for the sums to give them.", "The highest power factor is sought among the dopings of 10¹⁷ to 10²¹ per cm³ that give the coefficient the carriers' own sign, and leave the Fermi level within 0.5 eV of the gap. At 300, 600 and 900 K it is still rising at one of those limits. At 300 and 600 K its coefficient is under 100 μV/K in size, so the carriers' own conduction of heat would leave a poor thermoelectric."]}, "run_times": {"this_property": ["r²SCAN single point, 2 runs (8 atoms): 9 s (48 k-points) and 23 s (200 k-points) on 4 vCPUs (AMD EPYC).", "r²SCAN single point with band energies (8 atoms, 135 k-points, bands at 172 k-points): 20 s on 16 vCPUs (AMD EPYC).", "r²SCAN single point with band energies (8 atoms, 135 k-points, bands at 5 k-points): 14 s on 4 vCPUs (AMD EPYC).", "r²SCAN+SOC single point with band energies, 10 runs (8 atoms, 96 k-points): from 17 s (bands at 3 k-points) to 37 s (bands at 80 k-points) on 16 vCPUs (AMD EPYC), summing to 4.6 min.", "Gaussian-process model of a hybrid's correction to the bands, 3 runs: 1 to 2 s each on 4 vCPUs (Intel Xeon), summing to 5 s.", "HSE06+SOC single point with band energies, 2 runs (8 atoms, 16 k-points, light settings): 1.9 min (bands at 13 k-points) and 2.6 min (bands at 18 k-points) on 16 vCPUs (AMD EPYC).", "BoltzTraP2, band interpolation and Boltzmann transport (8 atoms, 8 bands, 386 irreducible k-points): 18 s on 4 vCPUs (Intel Xeon).", "BoltzTraP2, band interpolation and search for valleys (8 atoms, 8 bands, 386 irreducible k-points): 18 s on 4 vCPUs (Intel Xeon).", "Together these used 2.6 vCPU-hours."]}}